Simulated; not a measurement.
{"material": "amorphous Ta₆₉Lu₃₁ oxide", "family": "amorphous high-κ oxides", "design": {"base": "Ta", "second": "Lu", "second_percent": 31, "third": null, "third_percent": 0, "fourth": null, "fourth_percent": 0, "nitrogen": 0}, "nominal_atomic_percent": {"Lu": 9.72, "O": 68.65, "Ta": 21.63}, "method": "One cell of this glass, which learned potentials quenched from the melt and DFT then relaxed. One cell's values scatter about the glass's. Springs kept the hot anions from pairing. So fast a quench leaves more disorder than a real glass has, and the composition may really crystallise or unmix. VASP then calculated the cells in r²SCAN+rVV10 at one k-point, without spin. A cell counts as relaxed if no force is over 0.15 eV/Å. A learned potential proposes how the ions follow a strain or a field, and directions in which it slides are pinned. That can leave one cell's modulus a fifth too high. The moduli are Voigt's averages, an upper bound. Neighbours are counted within 1.32 times the cation's usual distance to its three nearest anions, and their means are over the cations. The mean bond length averages each kind of bond's median. The formation energy is from the elements' crystals and molecules, whose runs had their own cutoff and k-meshes, with no correction. The electrons' responses are plain r²SCAN's. The spectrum is of independent electrons on a finer mesh, with the empty bands raised by HSE06's shift. Tauc's line is fitted where α is 30,000 to 200,000 per cm, and no gap is given where it ends well below the cells' lowest transitions. The index is at 633 nm, from ε∞ in a finite field, with that spectrum's dispersion.", "check_against_measurements": {"summary": "Against measurements on dense films and bulk glasses of oxides and oxynitrides, this method's mean error, and its root-mean-square error in a change, were: density 1% low and 5% (45 cases); Young's modulus 18% low and 21% (29 cases); index 1% high and 3% (34 cases); dielectric constant κ 3% low and 37% (76 cases); Tauc gap 13% low and 23% (31 cases, and 1 with no value). Over amorphous materials of all sorts, they were 1% high and 2% for 50 bond lengths, and 1% high and 13% for 53 coordination numbers. No formation energy or thermal conductivity was compared.", "properties": {"density": {"bar": "met", "least_change_taken_as_resolved": "12%"}, "Young's modulus": {"bar": "missed, with an error in a change of 21% (23% among films), against a bar of 11% and 64% for predicting no change", "least_change_taken_as_resolved": "26%"}, "refractive index": {"bar": "missed, with an error in a change of 4.1% among films, against a bar of 3.5% and 19% for predicting no change", "least_change_taken_as_resolved": "7%"}, "dielectric constant κ": {"bar": "missed, with an error in a change of 37% (45% among films), against a bar of 15% and 90% for predicting no change", "least_change_taken_as_resolved": "57%"}, "Tauc gap": {"bar": "missed, with an error in a change of 23%, against a bar of 9% and 39% for predicting no change", "least_change_taken_as_resolved": "26%"}, "mean bond length": {"bar": "missed, with an error in a change of 2.7% among films, against a bar of 2% and 22% for predicting no change", "least_change_taken_as_resolved": "4%"}, "mean coordination number": {"bar": "missed, with an error in a change of 13% (15% among films), against a bar of 10% and 69% for predicting no change", "least_change_taken_as_resolved": "17%"}}}, "atoms_in_the_cell": {"Lu": 10, "O": 70, "Ta": 22}, "density_g_per_cm3": 7.588, "youngs_modulus_gpa": 78.145, "mean_coordination": 5.844, "mean_bond_length_angstrom": 2.063, "formation_energy_ev_per_atom": -3.218, "static_dielectric_constant": 13.65, "refractive_index": 1.977, "tauc_gap_ev": 4.787, "bulk_modulus_gpa": 58.814, "shear_modulus_gpa": 30.56, "electronic_dielectric_constant": 3.767, "hse06_gap_between_levels_at_gamma_ev": 4.097, "failures": [], "structure_from_the_learned_potential": {"cubic_cell_side_angstrom": 11.535, "positions_angstrom": {"Lu": [[1.325, 4.5, 3.822], [1.884, 6.004, 0.21], [0.751, 3.492, 8.892], [9.213, 1.057, 10.056], [7.482, 5.587, 8.192], [10.226, 5.204, 5.543], [7.556, 0.602, 3.728], [5.492, 9.673, 3.003], [1.454, 9.687, 1.885], [3.687, 8.898, 11.455]], "O": [[2.856, 3.195, 7.919], [10.854, 10.033, 6.19], [3.84, 10.366, 4.472], [8.221, 10.82, 10.811], [3.915, 2.701, 2.558], [9.316, 4.672, 1.213], [6.15, 10.872, 7.561], [10.935, 8.992, 2.342], [1.115, 5.189, 5.808], [4.865, 5.17, 3.512], [6.259, 1.196, 0.423], [9.946, 2.307, 2.54], [7.922, 3.453, 7.43], [7.637, 1.437, 5.878], [9.371, 8.589, 4.745], [9.848, 0.921, 7.907], [1.147, 9.293, 4.359], [3.226, 1.557, 5.226], [2.156, 10.59, 11.442], [0.31, 11.34, 3.011], [8.284, 2.916, 11.067], [7.029, 1.415, 9.35], [7.448, 2.615, 2.728], [2.744, 11.523, 2.299], [2.292, 5.739, 2.386], [5.305, 10.821, 10.278], [7.1, 4.977, 2.677], [3.55, 0.277, 8.305], [1.82, 11.15, 6.422], [5.774, 7.457, 3.13], [4.67, 2.238, 9.892], [3.025, 4.662, 10.377], [10.812, 1.249, 5.598], [0.986, 1.754, 7.431], [5.685, 2.719, 4.492], [8.543, 5.742, 4.261], [9.534, 11.31, 3.884], [0.056, 4.982, 11.086], [6.737, 7.573, 5.525], [4.217, 5.563, 7.91], [8.298, 9.205, 7.254], [5.573, 9.444, 0.83], [4.615, 8.901, 6.61], [5.087, 2.153, 7.251], [6.238, 7.431, 8.163], [7.39, 10.72, 2.098], [10.592, 3.713, 7.171], [5.652, 3.76, 0.735], [1.72, 8.028, 0.405], [2.451, 7.86, 6.994], [5.422, 0.4, 3.137], [9.007, 6.479, 6.949], [1.088, 2.417, 3.663], [1.067, 5.589, 8.533], [3.496, 8.742, 2.258], [1.595, 1.889, 10.16], [3.302, 7.535, 4.466], [4.084, 6.708, 0.728], [10.428, 2.925, 9.824], [11.213, 7.933, 7.937], [8.884, 5.487, 9.789], [10.807, 4.705, 3.496], [0.419, 10.937, 8.854], [6.746, 10.241, 4.848], [9.165, 3.28, 4.927], [6.383, 4.88, 5.895], [3.772, 8.032, 9.53], [11.199, 7.126, 5.628], [10.923, 0.411, 11.278], [6.06, 4.318, 9.504]], "Ta": [[10.644, 9.73, 3.959], [11.097, 1.352, 3.647], [6.743, 10.895, 0.338], [5.692, 3.567, 2.633], [6.593, 9.335, 6.428], [6.658, 6.109, 4.357], [9.405, 2.382, 6.655], [2.817, 1.417, 7.028], [0.956, 6.692, 7.094], [4.391, 7.451, 7.955], [1.01, 0.2, 10.491], [3.7, 1.009, 3.405], [6.414, 2.884, 6.18], [5.42, 0.445, 8.871], [4.119, 4.003, 9.121], [9.818, 8.183, 6.647], [3.924, 6.849, 2.562], [8.965, 4.068, 2.937], [6.422, 2.764, 10.84], [9.828, 4.383, 10.902], [2.789, 9.099, 5.283], [0.049, 11.505, 7.085]]}}, "structure_relaxed_by_dft": {"cubic_cell_side_angstrom": 11.445, "positions_angstrom": {"Lu": [[1.352, 4.481, 3.812], [1.85, 6.023, 0.155], [0.748, 3.478, 8.839], [9.223, 1.005, 10.048], [7.332, 5.596, 8.065], [10.138, 5.047, 5.567], [7.36, 0.672, 3.775], [5.478, 9.577, 3.014], [1.38, 9.656, 1.828], [3.737, 8.882, 11.354]], "O": [[2.851, 3.189, 7.845], [10.785, 9.89, 6.101], [3.762, 10.381, 4.366], [8.242, 10.646, 10.76], [3.827, 2.763, 2.602], [9.198, 4.85, 1.153], [6.106, 10.762, 7.561], [10.738, 9.01, 2.258], [1.103, 5.077, 5.828], [4.762, 5.118, 3.542], [6.287, 1.143, 0.413], [9.939, 2.425, 2.271], [7.943, 3.532, 7.181], [7.592, 1.408, 5.938], [9.259, 8.533, 4.654], [9.811, 0.789, 7.89], [1.084, 9.284, 4.236], [3.203, 1.52, 5.208], [2.291, 10.566, 11.353], [0.171, 11.352, 3.008], [8.271, 2.892, 11.081], [7.041, 1.414, 9.267], [7.416, 2.648, 2.657], [2.542, 0.102, 2.25], [2.224, 5.74, 2.331], [5.285, 10.679, 10.279], [6.978, 5.014, 2.588], [3.526, 0.205, 8.334], [1.902, 10.893, 6.385], [5.689, 7.373, 3.109], [4.653, 2.188, 9.848], [3.033, 4.622, 10.331], [10.842, 1.114, 5.647], [1.052, 1.625, 7.447], [5.724, 2.615, 4.449], [8.355, 5.356, 4.379], [9.357, 11.364, 3.918], [0.06, 4.922, 10.929], [6.684, 7.494, 5.446], [4.241, 5.543, 7.882], [8.257, 9.153, 7.21], [5.666, 9.244, 0.856], [4.522, 8.902, 6.489], [5.023, 2.064, 7.242], [6.156, 7.551, 8.003], [7.387, 10.633, 2.163], [10.546, 3.566, 7.155], [5.561, 3.724, 0.697], [1.674, 8.058, 0.359], [2.419, 7.812, 6.903], [5.302, 0.406, 2.943], [8.909, 6.4, 6.869], [1.026, 2.416, 3.706], [1.125, 5.59, 8.522], [3.468, 8.76, 2.202], [1.647, 1.936, 10.106], [3.19, 7.538, 4.4], [4.024, 6.709, 0.706], [10.336, 2.874, 9.749], [11.112, 7.872, 7.849], [8.784, 5.443, 9.631], [10.708, 4.749, 3.46], [0.497, 10.775, 8.835], [6.631, 10.196, 4.855], [9.417, 2.884, 4.728], [6.14, 4.838, 5.923], [3.68, 7.982, 9.435], [11.085, 6.99, 5.554], [10.95, 0.366, 11.255], [6.067, 4.236, 9.406]], "Ta": [[10.496, 9.761, 3.878], [10.858, 1.48, 3.629], [6.776, 10.732, 0.391], [5.637, 3.553, 2.583], [6.522, 9.231, 6.429], [6.51, 5.992, 4.338], [9.394, 2.192, 6.598], [2.877, 1.386, 7.025], [0.94, 6.638, 7.047], [4.274, 7.439, 7.842], [1.114, 0.221, 10.416], [3.591, 1.015, 3.355], [6.344, 2.866, 6.183], [5.394, 0.417, 8.879], [4.109, 3.965, 9.067], [9.715, 8.105, 6.526], [3.837, 6.857, 2.554], [8.927, 4.073, 2.814], [6.42, 2.716, 10.768], [9.715, 4.376, 10.785], [2.702, 9.16, 5.233], [0.124, 11.304, 7.056]]}}, "run_times": ["melt and quench on the learned potential PET-MAD-S 1.6 (with VASP's single points, to correct its pressure), 6 runs (102 atoms): 5,864 to 8,904 s each on 4 vCPUs (AMD EPYC, Intel Xeon).", "r²SCAN+rVV10 relaxation in VASP, 6 runs (102 atoms): 3,746 to 5,609 s each on 16 vCPUs (AMD EPYC).", "r²SCAN response to a field in VASP, 4 runs (102 atoms): 2,266 to 7,166 s each on 16 vCPUs (AMD EPYC, Intel Xeon).", "r²SCAN+rVV10 force constants in VASP, 4 runs (102 atoms): 1,150 to 1,362 s each on 16 vCPUs (AMD EPYC).", "r²SCAN+rVV10 elastic constants in VASP, 6 runs (102 atoms): 1,557 to 2,297 s each on 16 vCPUs (AMD EPYC, Intel Xeon).", "HSE06 levels in VASP, 4 runs (102 atoms): 448 to 818 s each on 16 vCPUs (AMD EPYC).", "r²SCAN optical spectrum in VASP, 4 runs (102 atoms): 943 to 2,125 s each on 16 vCPUs (AMD EPYC)."]}